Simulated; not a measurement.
{"formula": "RhPd2Ga8", "space_group": "C2/m", "property": "optical response and colour of a metal", "method": {"name": "r²SCAN", "program": "dft", "known_error": "In our tests on 21 metals, its reflectance near 633 nm missed the measured one by 4 percentage points in the median, but by 19 to 28 in copper, TiN and AuAl₂, and in an earlier test by 38 in VN."}, "notes": ["The spectrum is that of independent particles, without local fields or spin–orbit coupling. The free electrons' damping isn't calculated, but taken as 0.1 eV. The transitions between bands are smeared by 0.1 eV, and their lifetimes, which would smooth peaks and dips, are left out.", "A reflectance is a flat surface's at normal incidence, and the colour is that of its mirror reflection in daylight. They and ε are means over polarisations. The film is free-standing and has that mean ε, and the sunlight is AM1.5G. The sphere is far smaller than the wavelength, and a value for a range is a mean over photon energy.", "The lowest plasmon is taken as the first energy at which ε₁ rises through zero with an ε₂ under 2, or under 5 if that zero is sharp. The strongest peak of energy loss can lie far higher. Over 8 eV ε₁ often grazes zero, so the plasmon can be many eV wide, and another zero could have counted. Its energy hasn't been tested against measurement."], "structure": {"cell": {"a": 17.293, "b": 4.012, "c": 5.277, "beta": 102.44}, "sites": [["Rh", "2a", 0, 0, 0], ["Pd", "4i", 0.3058, 0, 0.3751], ["Ga", "4i", 0.1128, 0, 0.7794], ["Ga", "4i", 0.136, 0, 0.307], ["Ga", "4i", 0.2842, 0, 0.8693], ["Ga", "4i", 0.4798, 0, 0.7107]], "relaxed_in": "r²SCAN", "starting_structure": "a calculated one from the Alexandria database"}, "values": {"unscreened_plasma_energy_of_free_electrons_eV": 5.14, "least_unscreened_plasma_energy_over_polarisations_eV": 4.13, "polarisation_of_plasmon_and_onset": "in the direction in which the crystal conducts best", "lowest_plasmon_eV": 14.94, "interband_onset_eV": null, "reflectance_percent": {"450 nm": 57, "550 nm": 61, "633 nm": 63, "650 nm": 64}, "permittivity_at_633_nm": {"ε1": -7.2, "ε2": 23}, "interband_ε2": {"0.5 eV": 62, "0.75 eV": 55, "1 eV": 43, "1.25 eV": 39, "1.5 eV": 33, "2 eV": 22, "3 eV": 16, "5 eV": 8.5}, "plasmonic_quality_−ε1/ε2_at_633_nm": 0.31, "colour_CIELAB": {"L*": 82, "a*": 1, "b*": 4, "C*": 4}, "sunlight_absorbed_by_an_opaque_piece_percent": 35, "daylight_through_a_10_nm_film_percent": 21, "width_of_hyperbolic_range_eV": 0.0, "absorption_of_a_small_sphere_in_water_um2_per_um3": {"400 to 700 nm": 14, "700 to 1350 nm": 3.7}, "mean_interband_ε2_from_800_to_2500_nm": 46}, "ground_state": {"method": "r²SCAN", "program": "dft", "energy_above_hull_meV_per_atom": 60, "magnetic_order": "none"}, "notes_on_the_results": {"notes": ["The free electrons' plasma energy is 5.14 eV (6.1 along b, 5.0 at 13° from c and 4.1 at 26° from a). The plasmon is given for light polarised in the direction in which the crystal conducts best. With the transitions between bands, the lowest plasmon lies at 14.94 eV, where that polarisation's ε₁ rises through zero and ε₂, with the free electrons' part, is 0.61.", "For light polarised in the direction in which the crystal conducts best, the ε₂ of the transitions between bands is already over 1 at 0.3 eV, the lowest energy that is looked at, so no onset is given. A clear window, in which it stays under 1 just above the plasmon, is looked for only where the plasmon lies under 5 eV.", "At 633 nm, by axis, ε is −15 + 19i along b, −7.0 + 27i at 33° from a and 0.01 + 22i at 45° from c. Depending on the polarisation, the reflectance runs from 55 to 70%, a contrast of 15 points.", "The absorption of a small sphere of it in water has no strong, clear peak between 0.5 and 5 eV, but rises to 62 μm² per μm³ by 5 eV. The sphere's plasmon needs ε₁ near −3.5 and a small ε₂.", "From 0.89 eV to 1.38 eV, ε₁ is negative for one polarisation and positive for another, and that is the widest of several such stretches. But to count as hyperbolic it has to be larger in size than ε₂ in both, and no such range is 0.05 eV wide. Within that stretch it comes nearest at 1.08 eV, where ε is −28 + 51i along b and 12 + 39i nearly perpendicular to the bc plane."]}, "run_times": {"this_property": ["r²SCAN single point with independent-particle optics (11 atoms, 336 k-points, 168-point k-mesh for the optics, 149 bands, k·p interpolation between the k-points): 51 s on 16 vCPUs (Intel Xeon)."]}}